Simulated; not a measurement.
{"formula": "BaCaPtAl", "space_group": "R3m", "property": "magnetic ground state among collinear orders", "method": {"name": "r²SCAN+rVV10", "program": "dft", "known_error": "On metals with no moment on V to Ni or in an f shell in our tests, it told rightly whether a magnet has a net moment or is an antiferromagnet in 4 of 7, gave moments to 7 of 18 that have no magnetic order, and made weak magnets' moments several times too large. Its competing phases and elements may have used any of our builds. Put on one zero, their energies agreed within 0.13 meV per atom in nine of ten, but about one magnetic run in fifty ended in another state."}, "notes": ["The moments are spins alone, and a site's is that within a sphere whose radius is about 0.4 of its atom's shortest bond.", "The values with spin–orbit coupling rest on a further run, with no atom moved and the spins started along c. All the others leave it out.", "The polarisation is averaged over about 0.1 eV."], "caution": "Some of these results are doubtful; see the notes after them.", "structure": {"cell": {"a": 4.311, "c": 24.365}, "sites": [["Ba", "3a", 0, 0, 0], ["Ca", "3a", 0, 0, 0.1772], ["Pt", "3a", 0, 0, 0.4339], ["Al", "3a", 0, 0, 0.7647]], "relaxed_in": "r²SCAN+rVV10", "starting_structure": "a calculated one from the Alexandria database"}, "values": {"magnetic_order": "ferromagnetic", "kind_of_order_is_decided_in_this_method": false, "net_moment_μB_per_formula_unit": 0.73, "magnetisation_T": 0.065, "site_moments_μB": {"Ba": 0.1, "Ca": 0.03, "Pt": 0.04}, "spin_polarisation_at_fermi_level_percent": 4, "with_spin_orbit": {"net_spin_moment_μB_per_formula_unit": 0.7}, "without_it_on_the_same_k_points": {"net_spin_moment_μB_per_formula_unit": 0.72}, "list_of_orders": [{"order": "parallel spins", "energy_meV_per_magnetic_atom": 0}, {"order": "no moments", "energy_meV_per_magnetic_atom": 24}]}, "ground_state": {"method": "r²SCAN+rVV10", "program": "dft", "energy_above_hull_meV_per_atom": 106}, "notes_on_the_results": {"notes": ["By their coarse meshes of k-points, the list's energies can be several meV off.", "The magnetic order is undecided, since no order with opposed spins was tried. The values are for parallel spins. DFT often gives a metal weak moments that the real one lacks, so this one's may not be real.", "This is the lowest state found from two collinear starts. The list's distances and energies, per Ba, are from rougher runs with fewer k-points, on the structure relaxed from parallel spins. With the two compared states relaxed and with the full k-points, the best other state lies 15.9 meV per Ba higher. Most of the moment lies outside the spheres of the atoms that count as magnetic, so these energies aren't couplings between those atoms' spins."]}}